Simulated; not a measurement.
{"formula": "CaAgVO4", "space_group": "P2_1/m", "property": "elastic stiffness", "method": {"name": "r²SCAN, from the stresses under strains of about 1% with the atoms relaxed, at 0 K", "program": "dft", "known_error": "In our tests of r²SCAN on semiconductors and insulators without moments, the bulk modulus was typically 6% from the measured one (167 crystals), and the shear modulus 4%, mostly too high (57)."}, "notes": ["The constants are the independent ones, in Voigt's notation, with x along a and y in the plane of a and b.", "The remaining notes are on the crystal's structure and ground state.", "r²SCAN puts Cu's and Ag's filled d levels too high, so such a compound's gap is typically 0.8 to 1.5 eV too narrow, and can close."], "caution": "The crystal's structure or ground state is in some doubt; see the notes after the results.", "values": {"bulk_modulus_GPa": null, "shear_modulus_GPa": null, "young_modulus_GPa": null, "poisson_ratio": null, "elastically_stable": false, "elastic_constants_GPa": {"C11": 95.6, "C12": 3.9, "C13": 20.7, "C22": 34.1, "C23": 25.7, "C33": 126, "C44": -1.0, "C55": 5.9, "C66": -6.9, "C15": -3.7, "C25": 4.3, "C35": 14.6, "C46": 1.1}, "density_g_per_cm3": 3.59}, "structure": {"cell": {"a": 6.078, "b": 5.947, "c": 6.743, "beta": 86.37}, "sites": [["Ag", "2e", -0.0199, 0.25, 0.1204], ["Ca", "2e", 0.6714, 0.25, 0.577], ["V", "2e", 0.1702, 0.25, 0.649], ["O", "2e", 0.0583, 0.25, 0.4244], ["O", "2e", 0.9368, 0.25, 0.8139], ["O", "4f", 0.3438, 0.0265, 0.6649]], "relaxed_in": "r²SCAN", "starting_structure": "a calculated one from the Alexandria database"}, "ground_state": {"method": "r²SCAN", "program": "dft", "energy_above_hull_meV_per_atom": 88, "magnetic_order": "none"}, "notes_on_the_results": {"notes": ["The crystal is mechanically unstable, and has no moduli: a strain in the proportions ε₄ = −0.2, ε₆ = 1 lowers its energy.", "The remaining notes are on the crystal's structure and ground state.", "The crystal lies 88 meV per atom above another structure of this formula, in space group Pnma."]}, "run_times": {"this_property": ["r²SCAN relaxation in a fixed cell for the elastic constants, 9 runs (14 atoms, 80 k-points): from 10 s to 43 s (both of those: 6 steps) on 16 vCPUs, summing to 2.7 min."]}}